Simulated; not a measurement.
{"formula": "Ti3MoCo2", "space_group": "P4/mmm", "property": "Bader charges", "method": {"name": "r²SCAN, with Bader's analysis of the density", "program": "our DFT code", "known_error": "In our tests on over 100 crystals, our DFT code's and VASP's mean charges of an element differed by 0.01 e in the median, and by about 0.3 e at most, in perchlorates, where our DFT code's match a calculation with all the electrons."}, "notes": ["Sites are numbered by element in the order of the structure's list, and are given only where an element's atoms differ by 0.05 e or more.", "A Bader charge is not an oxidation state: in a salt it's usually smaller, and in an alloy it also counts how the atoms share the space.", "Our own script averages the atoms' charges, and gives any maximum of the density on a bond between two like atoms of a non-metal or metalloid to those atoms.", "Electrons between the atoms, as in an electride, count as an atom's unless the density has a maximum there.", "The remaining notes are on the crystal's structure and ground state.", "r²SCAN puts the magnetic metals Cr, Fe and Co too low in energy beside many of their compounds, so one that has been made can seem unstable, most of all where that element is among its competing phases.", "r²SCAN can give a metal moments that are too large, or that the real one lacks, and can choose the wrong order."], "structure": {"cell": {"a": 3.062, "c": 9.047}, "sites": [["Ti", "1a", 0, 0, 0], ["Ti", "2g", 0, 0, 0.3275], ["Mo", "1d", 0.5, 0.5, 0.5], ["Co", "2h", 0.5, 0.5, 0.1575]], "relaxed_in": "r²SCAN", "starting_structure": "a calculated one from the Alexandria database"}, "values": {"mean_charges_e": {"Ti": 1.23, "Mo": -1.16, "Co": -1.27}, "charges_of_unlike_sites_e": {"Ti1": 1.32, "Ti2": 1.19}, "mean_basin_volumes_Å3": {"Ti": 10.1, "Mo": 20.0, "Co": 17.2}}, "ground_state": {"method": "r²SCAN", "program": "our DFT code", "energy_above_hull_meV_per_atom": 37, "magnetic_order": "antiferromagnetic"}, "run_times": {"this_property": ["Our DFT code, r²SCAN single point with Bader charges (12 atoms, 512 k-points, spin-polarised): 50 s on 16 vCPUs (AMD EPYC)."]}}